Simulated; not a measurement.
{"formula": "Zr4TaC4", "space_group": "I4/m", "property": "relaxed structure and formation energy", "method": {"name": "r²SCAN", "program": "dft", "known_error": "On alloys and other crystals with few anions or none in our tests, it missed measured formation enthalpies by 0.05 eV per atom and volumes by 1.5% on average. Its competing phases and elements may have used any of our builds. Put on one zero, their energies agreed within 0.13 meV per atom in nine of ten, but about one magnetic run in fifty ended in another state."}, "notes": ["A learned potential took the relaxation's first steps, and DFT finished it. No distortion of lower symmetry was looked for, except any that an order of spins or orbitals brings, so the crystal may be unstable against one.", "In our tests the cohesive energies of 22 transition metals missed by 0.4 eV per atom on average, and a compound carries its elements' errors in proportion.", "The states at the Fermi level are averaged over about 0.1 eV.", "The formation energy is relative to ω-Zr (lower in r²SCAN than its usual form), bcc Ta and graphite.", "Our list of phases has no other structure of this formula, so none was compared."], "structure": {"cell": {"a": 7.302, "c": 4.737}, "sites": [["Zr", "8h", 0.192, 0.3921, 0], ["Ta", "2a", 0, 0, 0], ["C", "8h", 0.0935, 0.7095, 0]], "relaxed_in": "r²SCAN", "before_relaxation": {"source": "a calculated one from the Alexandria database", "space_group": "I4/m", "cell": {"a": 7.327, "c": 4.747}, "sites": [["Zr", "8h", 0.1923, 0.3925, 0], ["Ta", "2a", 0, 0, 0], ["C", "8h", 0.0935, 0.7094, 0]]}}, "values": {"formation_energy_eV_per_atom": -0.863, "energy_above_hull_meV_per_atom": 73, "cohesive_energy_eV_per_atom": 7.66, "band_gap_eV": 0.0, "states_at_fermi_level_per_eV_per_atom": 0.42, "unenhanced_sommerfeld_coefficient_mJ_per_K2_per_mol_of_atoms": 0.99, "density_g_per_cm3": 7.81, "volume_Å3_per_atom": 14.03, "magnetic_order": "antiferromagnetic", "kind_of_order_is_decided_in_this_method": true, "net_moment_μB_per_formula_unit": 0.0, "formation_energy_with_spin_orbit_eV_per_atom": -0.864, "band_gap_with_spin_orbit_eV": 0.0, "states_at_fermi_level_with_spin_orbit_per_eV_per_atom": 0.44, "dimensions_of_bonding": 3, "is_polar": false, "nearest_neighbours_Å": {"Zr–C": 2.21, "Ta–C": 2.23}, "neighbours": {"Zr": "5 C at 2.21 to 2.43 Å, 3 Ta (1 at 3.19 and 2 at 3.36 Å) and 9 Zr at 3.22 to 3.37 Å", "Ta": "4 C at 2.23 Å and 12 Zr (4 at 3.19 and 8 at 3.36 Å)", "C": "5 Zr at 2.21 to 2.43 Å and 1 Ta at 2.23 Å"}, "lowest_mixture_of_other_formulas": [{"formula": "Zr6C5", "space_group": "C2/m", "share_of_atoms": 0.688, "formation_energy_eV_per_atom": -0.975, "structure_is_from": "Alexandria"}, {"formula": "Zr5TaC6", "space_group": "C2/m", "share_of_atoms": 0.167, "formation_energy_eV_per_atom": -0.979, "structure_is_from": "Alexandria"}, {"formula": "Ta2C", "space_group": "P-3m1", "share_of_atoms": 0.146, "formation_energy_eV_per_atom": -0.698, "structure_is_from": "the Materials Project"}], "energy_above_that_mixture_meV_per_atom": 73}, "notes_on_the_results": {"notes": ["The values with spin–orbit coupling rest on a further run, with no atom moved and the spins started along c. All the others leave it out. The coupling's change in the states at the Fermi level is only rough, above all near a band's edge, since its tetrahedra aren't corrected for the bands' curvature.", "The hull is built from a list of measured and predicted phases of these elements, in the same method. Most of those were relaxed by a learned potential and then loosely by DFT, which in a few left the potential's cell as it was. Unlike the crystal, the competing phases and elements weren't searched for opposed orders of spins that no one atom holds, which could lower some of them.", "Each spin is spread over several atoms or lies between them. The spin density's absolute value adds up to 0.41 μB per formula unit, and the moments within atomic spheres, without their signs, to 0.15. The state that counts as parallel spins has a net moment of 0.34 μB per formula unit. DFT often gives a metal weak moments that the real one lacks, so this one's may not be real."]}, "run_times": {"relaxation_and_ground_state": ["The learned potential PET-MAD, first guess at the structure, which DFT may not use (9 atoms): 11 s on 4 vCPUs (Intel Xeon).", "r²SCAN single point, 20 runs: from 8 s (9 atoms, 96 k-points, spin-polarised) to 4.9 min (18 atoms, 1,024 k-points, spin-polarised) on 4 vCPUs, summing to 27 min.", "r²SCAN single point, 4 runs (spin-polarised): from 14 s to 18 s (both of those: 18 atoms, 128 k-points, light settings) on 16 vCPUs (AMD EPYC), summing to 62 s.", "r²SCAN relaxation, 2 runs (9 atoms): 11 s (320 k-points, spin-polarised, 5 steps) and 11 s (768 k-points, 3 steps) on 16 vCPUs (AMD EPYC).", "r²SCAN single point with band energies (18 atoms, 384 k-points, bands at 134 k-points, spin-polarised): 3.3 min on 4 vCPUs (Intel Xeon).", "r²SCAN single point with density of states (18 atoms, 64 k-points, 512-point k-mesh for the density of states, spin-polarised): 59 s on 4 vCPUs (Intel Xeon).", "r²SCAN+SOC single point with density of states (18 atoms, 64 k-points, 512-point k-mesh for the density of states): 7.3 min on 16 vCPUs (Intel Xeon).", "Together these used 4.4 vCPU-hours."]}}